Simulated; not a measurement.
{"formula": "Sr4MnRe2O12", "space_group": "R-3m", "property": "refractive index and optical absorption", "method": {"name": "r²SCAN+U by independent particles, moved to HSE06's gap, without excitons, local fields, phonons or spin–orbit coupling", "program": "dft", "known_error": "We have no test on magnets, and in our tests on 54 other crystals with direct gaps over 1.2 eV, it missed the refractive index measured below the gap by 3% on average."}, "notes": ["In a magnet one shift for all transitions is crude, and those within an ion's own shell, which colour many such crystals, are missing. If p, d or f levels of Re form a band edge, spin–orbit coupling mixes them, which can brighten a weak or forbidden transition, though not one that parity forbids, and can shrink the spread between polarisations.", "Spin–orbit coupling, which is left out, narrows the band gap by an estimated 0.06 eV, and may move the onsets by as much.", "The onsets share the error of HSE06's gap. In our tests on 44 magnetic insulators of 3d metals, HSE06 missed the measured gap, mostly an edge of absorption, by 0.7 eV on average, and was usually too wide.", "The remaining notes are on the crystal's structure and ground state.", "In our tests on oxides, the gap in r²SCAN with a U missed measured ones by 0.5 eV on average, and was about as often too wide as too narrow.", "r²SCAN+U can choose the wrong magnetic order, or give one to a crystal that really has none."], "caution": "Some of these results are doubtful; see the notes after them.", "structure": {"cell": {"a": 5.582, "c": 26.933}, "sites": [["Sr", "6c", 0, 0, 0.1323], ["Sr", "6c", 0, 0, 0.2919], ["Mn", "3a", 0, 0, 0], ["Re", "6c", 0, 0, 0.4223], ["O", "18h", 0.1561, 0.8439, 0.6222], ["O", "18h", 0.1624, 0.8376, 0.4568]], "relaxed_in": "r²SCAN+U (U = 1.7 eV on Mn)", "starting_structure": "a guess, made by putting other elements into a known structure and scaling its cell"}, "values": {"refractive_index_at_long_wavelengths": 2.4, "electronic_permittivity": 5.74, "refractive_index_at_589_nm": 2.08, "refractive_index_at_589_nm_by_polarisation": {"across c": 1.92, "along c": 2.38}, "birefringence_at_long_wavelengths": 0.105, "birefringence_at_589_nm": 0.513, "abbe_number": null, "onset_of_direct_absorption_at_1_per_μm_eV": 1.6, "onset_above_band_gap_eV": 0.06, "onset_of_direct_absorption_at_10_per_μm_eV": 1.73, "direct_absorption_at_589_nm_per_μm": 5.7, "efficiency_of_an_ideal_solar_cell_0.5_μm_thick_by_direct_absorption_percent": 25.1}, "ground_state": {"method": "r²SCAN+U", "program": "dft", "energy_above_hull_meV_per_atom": 0, "magnetic_order": "antiferromagnetic"}, "notes_on_the_results": {"notes": ["Every transition is moved up by 0.77 eV, which makes the least direct gap 1.55 eV, as in HSE06. That is also its band gap, to within 0.02 eV.", "The transition across r²SCAN+U's least direct gap is forbidden or nearly so: its Kane energy 2|p|²/m is under 0.01 eV. The first transition at that point whose mean Kane energy is 1 eV or more lies 2.53 eV higher.", "Some polarisation reaches 1 per μm at 1.59 eV, and at 1.68 eV all of them do, a spread of 0.09 eV. By axis, it is first reached at 1.59 eV across c and 1.67 eV along c.", "Up to 9 eV, the mean ε₂, smoothed by 0.1 eV, has peaks of 3.7 at 1.8 eV, 2.6 at 3.4 eV and 8.8 at 4.6 eV.", "Light of 589 nm lies above the direct gap, so the index there is the real part of a complex one, which we haven't tested and which can change fast with the wavelength. The mean index rises by 0.1850 from 656 to 486 nm, for an Abbe number of 5.8, which doesn't count, since the crystal absorbs at or near those wavelengths.", "Sunlight (AM1.5G) offers 27.5 mA/cm² above the band gap of 1.54 eV, of which a film 500 nm thick on a mirror, with no reflection at its front, absorbs 22.0. With only the radiative loss of a perfect absorber with that gap, a film's efficiency would be 25.1%.", "The order of its spins splits polarisations that the given structure makes alike, so the spread of the onsets is unsure, and the birefringence may owe something to that order.", "The remaining notes are on the crystal's structure and ground state.", "A non-collinear magnetic order, of which none was calculated, is likely to be lower."]}, "run_times": {"this_property": ["HSE06 single point with band energies (38 atoms, 16 k-points, bands at 9 k-points, spin-polarised): 4.5 min on 16 vCPUs (Intel Xeon).", "r²SCAN+U single point with independent-particle optics (38 atoms, 100 k-points, 334 bands, k·p interpolation between the k-points, spin-polarised): 5.7 min on 16 vCPUs (Intel Xeon).", "r²SCAN+U single point with independent-particle optics (38 atoms, 100 k-points, 1 k-point for the optics, 118 empty bands, spin-polarised): 2.3 min on 16 vCPUs (Intel Xeon).", "Together these used 3.3 vCPU-hours."]}}